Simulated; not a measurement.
{"step": "Al(CH3)3F* → Al(CH3)2F* + CH3*", "face": "Mo(111)", "about": "Part of a network of reactions for the thermal atomic layer deposition of Mo on itself. The slab was cut from the crystal at rev-vdW-DF2's lattice (a = 3.149 Å), and is 9.7 Å thick, with its lowest 50% of atoms held. In rev-vdW-DF2 its surface energy is 8% above that of the lowest face that was tried, (110). In rev-vdW-DF2's tests of this slab with Cl, CO and an adatom, a finer k-mesh than the energies' moved an energy of adsorption by up to 0.03 eV (1.5%), a wider cell (where the site was the same) by 0.010 eV (0.6%), and more held layers by 0.06 eV (3.7%), where the percentages are of those energies' mean size.", "method": "Plane-wave PAW DFT in our DFT code. rev-vdW-DF2 made the structures and vibrations, from starts that learned potentials proposed, and r²SCAN+rVV10, optB88-vdW and RPBE are single points on those structures. optB88-vdW is close kin to rev-vdW-DF2, so their agreement shows little, and RPBE has no dispersion, so it binds large fragments too weakly. A star marks what is adsorbed. Each fragment is alone in its cell on a clean face, where a film that grows is crowded and rough. Energies are electronic, with no zero-point energy unless they say so. The slab is Mo84, with its lowest 42 atoms held, in a cell of 1.20 nm² by 27.5 Å, with a dipole correction. Its k-mesh is 2×2 shifted for structures and 3×3 shifted for energies, which are extrapolated from a Gaussian smearing of 0.2 eV. Each energy had a search for lower electronic states. rev-vdW-DF2's also tested for a magnet, and the other methods have spin only where it found one. Wavenumbers are with the slab held still, so by the reduced mass the stretch of a bond to one of its atoms is too low, by up to about half where that atom is much the lighter. Reactants and products are each at their lowest found, and apart, from runs that aren't among those timed here. Atoms count as bonded within 1.22 times the sum of their covalent radii plus 0.1 Å, and hollows of different stacking aren't told apart.", "search": "The learned potential PET-MAD began 18 scans and 40 guesses with the bonds half made, and refined the lowest, which it also tried at 24 other places. Another learned potential climbed from 32 copies of the lowest tops. DFT tried 3 of the lowest paths, and a lower one may exist. Moves between sites and conformers are taken to be faster than the step. One calculator jumped between all these structures, which is the likely cause of any warning on its trajectory's energy.", "known_errors": ["Against 15 barriers of small molecules on Ru, Rh, Ir and NiAl, derived from measurements (three are those of functionals that match molecular beams, one of them RPBE), the mean absolute error was 0.41 eV (46% of the mean size) in rev-vdW-DF2, 0.50 (55%) in r²SCAN+rVV10, 0.35 (39%) in optB88-vdW and 0.16 (18%) in RPBE. On average rev-vdW-DF2 put the 7 from the gas 0.56 eV (77%) too low, the 5 splittings on the surface 0.29 eV (31%) too low and the 3 recombinations 0.28 eV (22%) too high. In rev-vdW-DF2, 29 differences between them of over 0.2 eV (0.87 on average) were 58% off, and 86% had the right sign. So rev-vdW-DF2 missed our pass mark (0.2 eV and 25%, with differences under 50% off and 85% right in sign). RPBE met it. Trends between faces are barely tested. No measured case had a halogen, a precursor or a large ligand, or was on Mo or a silicide.", "In all 26 whole reactions that were checked against tabulated enthalpies (of metal halides, carbonyls and RuO₄), all four methods put the way from the gaseous precursor to the film too far uphill, by a mean 1.6 to 1.9 eV a molecule (47% to 57% of the mean size). Their spread doesn't show this error, and how it's shared among the steps is unknown.", "A random 162 steps were searched again on PET-MAD alone, about three times as hard and from another seed. In rev-vdW-DF2 its top was over 0.1 eV lower (about 14% of a typical barrier) in 24, and that much higher in 11. Only 10 of the lower ones were converged saddles that lead to the products, and those were at most 0.5 eV lower.", "As a test of the program alone, VASP made r²SCAN+rVV10 single points on the same structures for 1099 steps of smaller fragments without spin. Its barriers differed from our DFT code's by a mean 0.004 eV (0.6% of their mean size), and by at most 0.03."], "outcome": "On the lowest proposed path DFT found no saddle, and its start relaxed straight to the products. The top is no stationary point: DFT relaxed it with its reacting coordinates held where PET-MAD's path was highest, and with springs on any other bond within the adsorbate that was about to part.", "top_above_the_reactants_eV": {"rev-vdW-DF2": 0.08, "r²SCAN+rVV10": 0.11, "optB88-vdW": 0.2, "RPBE": 0.24, "range": "0.16 eV, 102% of their mean size (0.12 eV without RPBE)"}, "reaction_energy_eV": {"rev-vdW-DF2": -1.69, "r²SCAN+rVV10": -1.92, "optB88-vdW": -1.46, "RPBE": -1.36, "range": "0.56 eV, 35% of their mean size (0.46 eV without RPBE)", "signs": "agree"}, "rates": {"about": "By transition-state theory, at kT/h over the highest in free energy of the top and the two sides, with no tunnelling, diffusion or count of equivalent paths. Where two fragments meet, a constant is per site, and is to be multiplied by both coverages. The adsorbate's atoms vibrate harmonically on a rigid slab, with imaginary modes and those under 50 cm⁻¹ raised to that, which understates the entropy of what is loosely bound.", "°C": [200, 300, 400], "forward": {"rev-vdW-DF2_zero_point_change_to_the_top_eV": -0.09, "rev-vdW-DF2_prefactor_over_the_top_at_300_°C_per_s": "2.1e+12", "log10_rate_constant_per_s": {"rev-vdW-DF2": [12.3, 12.3, 12.4], "r²SCAN+rVV10": [12.0, 12.1, 12.2], "optB88-vdW": [11.0, 11.3, 11.5], "RPBE": [10.6, 11.0, 11.2], "range": [1.7, 1.3, 1.2], "range_without_RPBE": [1.3, 1.0, 0.9]}}, "backward": {"rev-vdW-DF2_zero_point_change_to_the_top_eV": -0.03, "rev-vdW-DF2_prefactor_over_the_top_at_300_°C_per_s": "1.7e+13", "log10_rate_constant_per_s": {"rev-vdW-DF2": [-5.3, -2.0, 0.3], "r²SCAN+rVV10": [-8.0, -4.3, -1.6], "optB88-vdW": [-4.2, -1.1, 1.1], "RPBE": [-3.5, -0.5, 1.6], "range": [4.5, 3.8, 3.2], "range_without_RPBE": [3.8, 3.2, 2.7]}}}, "in_rev-vdW-DF2": {"apart": {"Al(CH3)3F*": "C to 1 Mo (×2); H to 1 Mo (×2); F to 1 Mo", "Al(CH3)2F*": "Al to 7 Mo; C to 1 Mo (×2); F to 1 Mo", "CH3*": "C to 3 Mo"}, "along_the_path": {"top": {"eV_against_the_top_on_the_structures_mesh": 0.0, "parting_Al1–C2_Å": 2.41, "bonded": "Al to 4 Mo; C to 1 Mo (×3); H to 1 Mo (×2)"}, "after": {"eV_against_the_top_on_the_structures_mesh": -0.37, "parting_Al1–C2_Å": 3.9, "bonded": "Al to 3 Mo; C to 1 Mo (×3)"}}, "at_the_top": {"bonds_to_the_slab_Å": {"Al1–Mo(s)": [2.64, 3.0, 3.01, 3.08], "C2–Mo(s)": [2.17], "H4–Mo(s)": [2.14], "C6–Mo(s)": [2.15], "H9–Mo(s)": [2.15], "C10–Mo(s)": [2.22]}, "own_bonds_Å": {"Al1–C2": 2.41, "Al1–C6": 2.55, "Al1–C10": 2.19, "Al1–F14": 1.71}, "bader_charge_e": -0.6, "bader_charges_e": {"Al1": 1.93, "C2": -0.59, "C6": -0.54, "C10": -0.74, "F14": -0.88}, "work_function_eV": {"clean": 4.27, "with_it": 4.35}, "d_band_centre_of_the_bonded_atoms_when_clean_eV": -0.12, "largest_move_of_a_slab_atom_Å": 0.2, "wavenumbers_cm-1": "101i 69 84 97 102 122 148 200 210 224 225 249 300 323 376 415 429 497 516 537 571 594 619 714 1131 1140 1164 1304 1310 1355 1363 1369 1396 2597 2604 2709 2830 2957 2965 3006 3022 3027", "structure_Å": "Al1 0.00 0.00 1.89; C2 1.87 1.48 2.27; H3 2.17 0.66 2.94; H4 2.85 1.89 1.89; H5 1.38 2.26 2.88; C6 -2.52 -0.08 2.26; H7 -2.67 0.84 2.85; H8 -2.19 -0.88 2.93; H9 -3.53 -0.43 1.87; C10 0.62 -2.05 2.37; H11 1.70 -2.35 2.33; H12 -0.01 -2.96 2.17; H13 0.41 -1.80 3.42; F14 -0.23 0.46 3.52; Mo(s) -0.07 0.02 -0.75; Mo(s) 0.76 -2.35 0.18; Mo(s) 1.60 1.87 0.16; Mo(s) -2.52 0.43 0.18"}}, "run_times": ["a search for a fragment's poses with the learned potential PET-MAD (98 atoms): 760 s on 16 vCPUs (AMD EPYC).", "a search for a step's saddles with the learned potential PET-MAD (98 atoms): 1,141 s on 16 vCPUs (AMD EPYC).", "rev-vdW-DF2 search for a saddle and its ends in our DFT code, with the learned potential PET-MAD choosing the steps, 3 runs (98 atoms): 619 to 1,930 s each on 16 vCPUs (AMD EPYC, Intel Xeon).", "rev-vdW-DF2 relaxation of a slab in our DFT code (84 atoms): 71 s on 16 vCPUs (Intel Xeon).", "rev-vdW-DF2 single point on a slab in our DFT code, with a search for lower electronic states, 3 runs (84 to 98 atoms): 73 to 600 s each on 16 vCPUs (AMD EPYC, Intel Xeon).", "r²SCAN+rVV10 single point on a slab in our DFT code, with a search for lower electronic states, 2 runs (84 to 98 atoms): 220 to 713 s each on 16 vCPUs (AMD EPYC, Intel Xeon).", "optB88-vdW single point on a slab in our DFT code, with a search for lower electronic states, 2 runs (84 to 98 atoms): 70 to 129 s each on 16 vCPUs (AMD EPYC).", "RPBE single point on a slab in our DFT code, with a search for lower electronic states, 2 runs (84 to 98 atoms): 80 to 152 s each on 16 vCPUs (AMD EPYC, Intel Xeon).", "searches for saddles and their ends with a learned potential, and not DFT (98 atoms): 36 s on one shared H100.", "rev-vdW-DF2 force constants of an adsorbate by finite differences in our DFT code, 3 runs (98 atoms): 649 to 1,528 s each on 16 vCPUs (AMD EPYC, Intel Xeon)."]}